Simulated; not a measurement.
{"formula": "PtTiO4", "space_group": "I4_1md", "property": "relaxed structure and formation energy", "method": {"name": "r²SCAN", "program": "our DFT code", "known_error": "On oxides and halides in our tests, it missed measured formation enthalpies by 0.07 eV per atom and volumes by 1% on average. Its competing phases and elements may have used any of our builds. Put on one zero, their energies agreed within 0.13 meV per atom in nine of ten, but about one magnetic run in fifty ended in another state."}, "notes": ["A learned potential took the relaxation's first steps, and DFT finished it. No distortion of lower symmetry was looked for, except any that an order of spins or orbitals brings, so the crystal may be unstable against one.", "The values with spin–orbit coupling rest on a further run, with no atom moved. All the others leave it out. In our tests on six compounds, our DFT code and VASP differed by 0.01 eV per atom on average in the coupling's effect on the formation energy.", "The hull is built from a list of measured and predicted phases of these elements, in the same method. Most of those were relaxed by a learned potential and then loosely by DFT, which in a few left the potential's cell as it was.", "In our tests the cohesive energies of 22 transition metals missed by 0.4 eV per atom on average, and a compound carries its elements' errors in proportion.", "A label such as O1 counts that element's sites, in the structure's order.", "The formation energy is relative to fcc Pt, ω-Ti (lower in r²SCAN than its usual form) and O₂ molecules.", "Our list of phases has no other structure of this formula, so none was compared."], "caution": "Some of these results are doubtful; see the notes after them.", "values": {"formation_energy_eV_per_atom": -1.957, "energy_above_hull_meV_per_atom": 18, "cohesive_energy_eV_per_atom": 5.58, "band_gap_eV": 1.03, "gap_is_direct": false, "least_direct_gap_eV": 1.06, "density_g_per_cm3": 7.94, "volume_Å3_per_atom": 10.7, "magnetic_order": "none", "formation_energy_with_spin_orbit_eV_per_atom": -1.972, "band_gap_with_spin_orbit_eV": 1.04, "least_direct_gap_with_spin_orbit_eV": 1.08, "dimensions_of_bonding": 3, "is_polar": true, "nearest_neighbours_Å": {"Ti–O": 1.93, "Pt–O": 1.99}, "neighbours": {"Pt": "6 O (2 at 1.99, 2 at 2.00 and 2 at 2.02 Å) [PtO₆ octahedron, angles 77 to 102°]", "Ti": "6 O (2 at 1.93, 2 at 1.96 and 2 at 1.98 Å) [TiO₆ octahedron, angles 80 to 99°]", "O1": "2 Ti at 1.93 and 1.98 Å and 1 Pt at 2.00 Å", "O2": "1 Ti at 1.96 Å and 2 Pt at 1.99 and 2.02 Å"}, "shortest_distances_of_other_pairs_Å": {"Pt–Ti": 3.0, "Pt–Pt": 3.59, "Ti–Ti": 3.59}, "lowest_mixture_of_other_formulas": [{"formula": "PtO2", "space_group": "Pnnm", "share_of_atoms": 0.5, "formation_energy_eV_per_atom": -0.625, "structure_is_from": "the Materials Project"}, {"formula": "TiO2", "space_group": "I4_1/amd", "share_of_atoms": 0.5, "formation_energy_eV_per_atom": -3.326, "structure_is_from": "the Materials Project"}], "energy_above_that_mixture_meV_per_atom": 18}, "structure": {"cell": {"a": 6.497, "c": 6.086}, "sites": [["Pt", "4a", 0, 0, 0], ["Ti", "4a", 0, 0, 0.4932], ["O", "8b", 0, 0.3052, 0.5048], ["O", "8b", 0, 0.3063, 0.9893]], "relaxed_in": "r²SCAN", "before_relaxation": {"source": "a calculated one from the Alexandria database", "space_group": "I4_1md", "cell": {"a": 6.583, "c": 6.138}, "sites": [["Pt", "4a", 0, 0, 0], ["Ti", "4a", 0, 0, 0.4918], ["O", "8b", 0, 0.3051, 0.5061], ["O", "8b", 0, 0.3064, 0.9881]]}}, "notes_on_the_results": {"notes": ["Through its 6 O, Pt shares edges with 2 Ti, and corners with 4 Pt (Pt–O–Pt 127°) and 4 Ti. Through its 6 O, Ti shares edges with 2 Pt, and corners with 4 Pt and 4 Ti (Ti–O–Ti 133°).", "The TiO₂ in the mixture lies 14 meV per atom below its usual form, which is in space group P4_2/mnm (COD 9001681).", "The relaxed crystal is itself among the listed phases, one from Alexandria.", "No moments survive from a start with parallel spins.", "The band gap is indirect, from a point near k = (0, 0, 0.67) to a point near k = (0, 0, 0.81). At their nearest, the two edges' k-points lie 0.14 Å⁻¹ apart. The least direct gap lies at a point near k = (0, 0, 0.75). Here k is in the reciprocal axes of the conventional cell.", "In our tests on compounds of Rh, Ir, Pd, Pt or Au with oxygen or a halogen, so narrow a gap in r²SCAN was typically 45 to 65% narrower than HSE06's, which may itself be too wide."]}, "run_times": {"relaxation_and_ground_state": ["The learned potential PET-MAD, first guess at the structure, which DFT may not use (12 atoms): 21 s on 4 vCPUs (AMD EPYC).", "Our DFT code, r²SCAN single point, 3 runs (12 atoms): from 8 s (45 k-points) to 17 s (7×7×7 k-mesh) on 4 vCPUs (AMD EPYC), summing to 38 s.", "Our DFT code, r²SCAN relaxation (12 atoms, 4×4×4 k-mesh, 8 steps): 15 s on 4 vCPUs (AMD EPYC).", "Our DFT code, r²SCAN single point with band energies, 3 runs (12 atoms, 4×4×4 k-mesh): from 8 s (bands at 10 k-points) to 18 s (bands at 61 k-points) on 4 vCPUs (AMD EPYC), summing to 37 s.", "Our DFT code, r²SCAN+SOC single point with band energies (12 atoms, 45 k-points, bands at 12 k-points): 19 s on 4 vCPUs (AMD EPYC).", "Together these used 8.7 vCPU-minutes."]}}